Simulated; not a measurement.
{"formula": "La2RhAg2", "space_group": "C2/m", "property": "Bader charges", "method": {"name": "r²SCAN, with Bader's analysis of the density", "program": "our DFT code", "known_error": "In our tests on over 100 crystals, our DFT code's and VASP's mean charges of an element differed by 0.01 e in the median, and by about 0.3 e at most, in perchlorates, where our DFT code's match a calculation with all the electrons."}, "notes": ["Sites are numbered by element in the order of the structure's list, and are given only where an element's atoms differ by 0.05 e or more.", "A Bader charge is not an oxidation state: in a salt it's usually smaller, and in an alloy it also counts how the atoms share the space.", "Our own script averages the atoms' charges, and gives any maximum of the density on a bond between two like atoms of a non-metal or metalloid to those atoms.", "Electrons between the atoms, as in an electride, count as an atom's unless the density has a maximum there."], "structure": {"cell": {"a": 10.88, "b": 4.027, "c": 11.938, "beta": 108.43}, "sites": [["La", "4i", 0.0032, 0, 0.3391], ["La", "4i", 0.1895, 0, 0.13], ["Rh", "4i", 0.3095, 0, 0.6995], ["Ag", "4i", 0.3275, 0, 0.4552], ["Ag", "4i", 0.4603, 0, 0.1041]], "relaxed_in": "r²SCAN", "starting_structure": "a calculated one from the Alexandria database"}, "values": {"mean_charges_e": {"La": 1.37, "Rh": -1.13, "Ag": -0.81}, "charges_of_unlike_sites_e": {"La1": 1.42, "La2": 1.33, "Ag1": -0.59, "Ag2": -1.03}, "mean_basin_volumes_Å3": {"La": 23.9, "Rh": 23.5, "Ag": 26.4}}, "ground_state": {"method": "r²SCAN", "program": "our DFT code", "energy_above_hull_meV_per_atom": 61, "magnetic_order": "none"}, "run_times": {"this_property": ["Our DFT code, r²SCAN single point with Bader charges (10 atoms, 400 k-points): 32 s on 16 vCPUs (AMD EPYC)."]}}